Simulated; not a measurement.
{"formula": "ZrPd", "space_group": "Cmcm", "property": "relaxed structure and ground state", "method": {"name": "revPBE+D3", "program": "dft", "in_general": "The crystal is relaxed with density functional theory in a plane-wave PAW code, using revPBE+D3, with spin. That is revPBE, a GGA functional, with the D3(BJ) correction for dispersion forces. DFT starts from a learned potential's guess (PET-MAD or PET-OMat) where that lies near the starting structure, and from the starting structure too where the guess goes far. A few collinear magnetic orders are tried wherever a moment survives, and the relaxation keeps the starting symmetry unless such an order lowers it. All this is at 0 K, for perfectly ordered crystals, without zero-point energy, spin–orbit coupling or a Hubbard U."}, "structure": {"cell": {"a": 3.131, "b": 10.31, "c": 4.47}, "sites": [["Zr", "4c", 0, 0.1469, 0.25], ["Pd", "4c", 0, 0.4133, 0.25]], "relaxed_in": "revPBE+D3", "starting_structure": "a calculated one from the Materials Project", "before_relaxation": {"space_group": "Cmcm", "cell": {"a": 3.377, "b": 10.417, "c": 4.333}, "sites": [["Zr", "4c", 0, 0.1408, 0.25], ["Pd", "4c", 0, 0.4108, 0.25]]}}, "values": {"volume_Å3_per_atom": 18.04, "density_g_per_cm3": 9.1, "formation_energy_eV_per_atom": -0.628, "band_gap_eV": 0.0, "magnetic_order": "none"}, "notes_on_the_results": {"notes": ["Relaxed ZrPd: space group Cmcm, 4 atoms in the primitive cell, 18.04 Å³ per atom, 9.10 g/cm³", "Neighbours: Zr has 7 Pd (1 at 2.75, 4 at 2.80 and 2 at 2.87 Å) and 6 Zr (2 at 3.13 and 4 at 3.46 Å). Pd has 7 Zr (1 at 2.75, 4 at 2.80 and 2 at 2.87 Å) and 4 Pd (2 at 2.86 and 2 at 3.13 Å).", "Formation energy: −0.628 eV per atom, from hcp Zr (space group P6_3/mmc) and fcc Pd (space group Fm-3m).", "Magnetism: no moments. No lower state came from starting with parallel or opposed spins.", "Band gap (revPBE+D3): none, so it is a metal. The density of states at the Fermi level, averaged over about 0.1 eV, is 0.65 per eV per atom."]}, "run_times": {"this_calculation": ["revPBE+D3 single point, 10 runs: from 4 s (4 atoms, 480 k-points, light settings) to 22 s (8 atoms, 240 k-points, spin-polarised, light settings) on 4 vCPUs, summing to 1.7 min.", "revPBE+D3 relaxation, 2 runs (4 atoms): 11 s (480 k-points, 8 steps) and 19 s (560 k-points, 7 steps) on 4 vCPUs (AMD EPYC).", "revPBE+D3 relaxation (4 atoms, 3,000 k-points, 6 steps): 11 s on 16 vCPUs (AMD EPYC).", "revPBE+D3 single point with band energies (4 atoms, 648 k-points, bands at 490 k-points): 17 s on 4 vCPUs (Intel Xeon).", "s-dftd3, D3 dispersion energies at several volumes (4 atoms): 1 s on 4 vCPUs (AMD EPYC).", "Together these used 13 vCPU-minutes."]}}